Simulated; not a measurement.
{"material": "amorphous SiO₂/largely crystalline HfO₂ with an oxide layer of 75% Li and 25% Sr", "family": "dipole layers between amorphous silica and largely crystalline hafnia", "design": {"dopant": "Sr", "codopant": "Li", "share": 75}, "added_cations_1e14_per_cm2": {"Li": 5.44, "Sr": 1.81}, "method": "Learned potentials made this structure. NEP89 quenched the two films, and PET-MAD relaxed them, and then, with every mass set to 25 u, melted the middle of the stack at 5000 K, held it at 3200 K for 4.5 ps, cooled it to 1400 K in 9 ps and then to 100 K, and relaxed it. r²SCAN at 500 eV (PAW, Γ point, dipole correction) then relaxed it for up to 12 steps, towards 0.12 eV/Å. Atoms tagged 0 stayed where the potentials put them, and those tagged 2 moved as one body. The undoped stacks' and crystalline oxides' values were calculated beforehand in the DFT code, with the same PAW files. A threshold shift is the vacuum step of a blank, which is the same stack with a layer of HfO₂, less this stack's.", "check_against_measurements": "This method missed its check: for six elements, differences between mean shifts were 0.32 V off, where 0.25 was allowed and predicting no change gives 0.44. That supports a large change's direction, and not its size. The other quantities are unchecked. No measured shift was compared for Li. Measured with Sr alone, in other stacks: the most negative of five caps of unknown dose (Kirsch et al., Applied Physics Letters, 2008), whose shifts were 0.25 to 0.6 V in size (Sivasubramani et al., VLSI Symposium 2007).", "limits": "There is no silicon channel, gate metal or fixed charge, and the layer was put at the interface by hand. The potentials have no explicit long-range electrostatics. PET-MAD's energies favour large dipoles more than r²SCAN's do, so it probably exaggerates differences between layers. The slab's free faces can set its gap. The melt's height is fixed by an assumed volume for each oxide, which the added thickness mostly repeats.", "note": "This is one small glass. Its step scatters from glass to glass by 0.6 to 1.2 V, depending on the layer, so only the mean of many is a prediction. A state's shares are as the DFT code divides it among the atoms, and another division would give other shares.", "zero_of_the_shifts": "The blank only adds HfO₂ to HfO₂, which should shift nothing, yet its vacuum step lies 0.26 ± 0.05 V from that of the stack with no layer, for an unknown cause. So the zero of these shifts is unsure by about that much, and those from the blank were mostly more negative than the measured ones.", "threshold_shift_of_all_cells_V": {"mean": -1.035, "standard_error": 0.076, "cells": 128, "mean_from_the_stack_with_no_layer": -0.77}, "r2SCAN": {"vacuum_step_hafnia_less_silica_eV": -1.623, "slab_gap_eV": 3.227, "highest_filled_state_shares": {"Si": 0.04, "O": 0.93, "Hf": 0.0, "Sr": 0.0, "Li": 0.03}, "lowest_empty_state_shares": {"Si": 0.0, "O": 0.39, "Hf": 0.61, "Sr": 0.0, "Li": 0.0}, "threshold_shift_V": 0.114, "largest_force_left_eV_per_angstrom": 0.084, "dopants": {"Li": {"effective_coordination_number": 3.08, "oxygen_bond_angstrom": 1.946, "share_of_its_oxygens_on_Si": 0.56, "share_of_its_oxygens_on_Hf": 0.5}, "Sr": {"effective_coordination_number": 6.06, "oxygen_bond_angstrom": 2.574, "share_of_its_oxygens_on_Si": 0.58, "share_of_its_oxygens_on_Hf": 0.58}}, "Si_O_Si_bridges": 43, "oxygens_on_one_Si": 10, "O_O_bonds": 0}, "structure_from_the_learned_potentials": {"cell_angstrom": [10.5, 10.5, 27.0], "elements": "Si O O O O O O Si O Si O O Si O Si Si O O O O O O O Si O Si Si Si O Si O O Si O Si O O O Si Si O O O O O O Si Si O O O O O O Si Si O O O O O Si Si O O O O Si O Si O Si O Hf Hf O Hf Hf Hf O O Hf Hf O O Hf Hf O Hf O O O O O O O Hf O Hf Hf O O O Hf O O O O O O Hf O O Hf O O O Hf O O O Hf O O O Hf O Hf O O O O O O O Hf Hf O Hf Hf O O O O O O Sr Li Li Li O Sr Li O O Li Li", "tags": "0001010101010001011001101010100111000001011010011110001100101100101111101222212122212212112121222111122122112211111112222221122111212121122121111111111111111", "positions_angstrom": [[4.192, 7.309, 6.267], [10.113, 2.678, 6.943], [5.676, 0.878, 5.145], [4.911, 3.886, 11.45], [7.445, 2.252, 6.65], [3.895, 5.825, 12.551], [2.158, 2.069, 6.421], [5.359, 8.517, 11.911], [2.629, 6.923, 6.039], [3.244, 7.196, 13.204], [1.363, 6.406, 8.368], [2.389, 4.778, 10.744], [7.486, 5.762, 8.601], [6.693, 7.176, 8.488], [5.198, 10.013, 5.964], [8.721, 0.274, 9.744], [8.448, 8.192, 6.4], [7.867, 5.217, 10.062], [9.675, 7.492, 13.641], [10.499, 6.681, 6.0], [5.989, 3.708, 5.277], [4.298, 1.452, 10.841], [0.503, 10.352, 12.906], [3.377, 1.341, 7.217], [1.648, 6.864, 13.102], [1.363, 6.176, 6.74], [0.743, 9.971, 11.378], [5.959, 2.256, 6.027], [5.725, 10.021, 12.408], [1.162, 3.162, 7.103], [6.44, 9.789, 6.985], [8.469, 4.586, 12.358], [1.348, 3.672, 10.164], [0.557, 8.374, 11.292], [8.837, 1.728, 7.248], [5.156, 6.067, 5.908], [8.263, 9.516, 8.803], [6.666, 4.734, 7.647], [5.213, 7.354, 9.105], [9.167, 3.709, 13.568], [4.788, 8.552, 5.361], [6.204, 1.971, 12.635], [4.662, 6.011, 9.917], [4.737, 2.256, 7.127], [7.761, 0.428, 11.019], [1.644, 3.34, 8.659], [6.424, 5.077, 6.053], [6.982, 0.539, 12.404], [10.232, 0.106, 10.286], [3.619, 2.376, 13.291], [7.881, 3.784, 14.564], [8.926, 6.031, 7.918], [8.643, 1.626, 8.855], [3.774, 10.405, 6.633], [4.689, 2.383, 12.117], [9.181, 4.983, 10.978], [4.245, 7.67, 7.864], [7.83, 5.786, 5.552], [5.353, 8.475, 10.269], [1.404, 4.589, 6.416], [10.118, 6.256, 11.272], [0.176, 7.271, 12.447], [8.938, 6.659, 6.407], [8.978, 0.225, 6.635], [2.248, 10.276, 10.904], [2.813, 1.052, 8.714], [10.274, 3.909, 10.444], [2.817, 1.143, 10.302], [1.789, 2.293, 10.948], [3.936, 5.137, 11.062], [6.283, 7.48, 12.703], [8.029, 9.513, 7.193], [2.467, 4.084, 16.138], [9.468, 1.57, 21.428], [4.22, 9.403, 20.327], [0.721, 7.964, 21.852], [5.969, 1.568, 21.429], [0.665, 3.017, 16.251], [9.468, 6.819, 21.427], [5.78, 4.401, 16.17], [2.47, 8.287, 20.035], [7.718, 9.406, 20.331], [2.47, 6.816, 21.424], [6.144, 7.172, 16.407], [0.716, 5.524, 21.794], [0.719, 4.153, 20.326], [9.632, 5.703, 17.813], [7.714, 5.526, 21.801], [2.548, 0.344, 17.683], [0.635, 9.66, 18.198], [7.72, 2.718, 21.854], [5.74, 9.823, 15.961], [5.969, 3.039, 20.039], [2.432, 9.225, 16.33], [7.72, 7.967, 21.855], [4.218, 7.964, 21.853], [7.718, 4.156, 20.329], [4.317, 1.666, 18.171], [4.234, 2.935, 16.648], [6.046, 0.466, 17.714], [4.303, 9.61, 18.142], [2.469, 3.036, 20.034], [4.217, 2.715, 21.853], [4.391, 8.367, 16.358], [7.714, 0.277, 21.803], [9.457, 0.317, 19.844], [0.755, 6.972, 18.265], [6.006, 1.923, 16.145], [0.722, 2.715, 21.852], [2.465, 0.312, 19.842], [2.31, 5.661, 17.644], [7.639, 4.77, 18.069], [4.133, 4.39, 18.171], [9.836, 0.721, 14.274], [9.201, 1.812, 15.982], [3.957, 6.878, 17.69], [7.755, 9.746, 18.11], [0.72, 9.403, 20.326], [9.468, 8.291, 20.039], [5.964, 0.316, 19.843], [0.716, 0.274, 21.796], [4.219, 4.154, 20.326], [2.466, 5.562, 19.842], [0.973, 1.844, 14.654], [9.54, 4.256, 16.454], [5.969, 6.816, 21.428], [5.963, 5.565, 19.841], [5.733, 5.738, 17.684], [0.783, 1.602, 17.643], [9.3, 7.139, 16.488], [4.22, 0.273, 21.799], [0.073, 4.382, 14.048], [5.97, 8.289, 20.04], [3.072, 1.406, 16.068], [9.457, 5.566, 19.842], [7.656, 3.244, 16.527], [9.392, 0.485, 17.683], [9.469, 3.04, 20.039], [2.469, 1.567, 21.426], [0.591, 8.25, 16.665], [4.219, 5.522, 21.798], [1.422, 6.499, 15.95], [7.743, 1.802, 18.007], [0.766, 4.36, 18.191], [7.832, 0.167, 13.741], [3.749, 8.408, 12.292], [7.752, 8.423, 15.024], [2.687, 1.105, 14.335], [5.99, 0.721, 14.744], [1.449, 2.646, 12.985], [3.831, 7.309, 14.682], [6.165, 5.243, 13.576], [0.546, 7.196, 9.651], [9.823, 9.813, 15.9], [9.412, 2.236, 12.995], [10.076, 6.104, 14.936], [1.793, 5.282, 14.57]]}, "structure_after_r2SCAN": {"cell_angstrom": [10.5, 10.5, 27.0], "elements": "Si O O O O O O Si O Si O O Si O Si Si O O O O O O O Si O Si Si Si O Si O O Si O Si O O O Si Si O O O O O O Si Si O O O O O O Si Si O O O O O Si Si O O O O Si O Si O Si O Hf Hf O Hf Hf Hf O O Hf Hf O O Hf Hf O Hf O O O O O O O Hf O Hf Hf O O O Hf O O O O O O Hf O O Hf O O O Hf O O O Hf O O O Hf O Hf O O O O O O O Hf Hf O Hf Hf O O O O O O Sr Li Li Li O Sr Li O O Li Li", "tags": "0001010101010001011001101010100111000001011010011110001100101100101111101222212122212212112121222111122122112211111112222221122111212121122121111111111111111", "positions_angstrom": [[4.192, 7.309, 6.267], [10.113, 2.678, 6.943], [5.676, 0.878, 5.145], [4.872, 3.867, 11.448], [7.445, 2.252, 6.65], [3.865, 5.816, 12.527], [2.158, 2.069, 6.421], [5.302, 8.501, 11.926], [2.629, 6.923, 6.039], [3.189, 7.16, 13.195], [1.363, 6.406, 8.368], [2.367, 4.771, 10.732], [7.486, 5.762, 8.601], [6.693, 7.176, 8.488], [5.198, 10.013, 5.964], [8.677, 0.28, 9.755], [8.448, 8.192, 6.4], [7.851, 5.204, 10.058], [9.626, 7.456, 13.639], [10.499, 6.681, 6.0], [5.989, 3.708, 5.277], [4.245, 1.43, 10.869], [0.454, 10.316, 12.924], [3.377, 1.341, 7.217], [1.597, 6.811, 13.094], [1.363, 6.176, 6.74], [0.694, 9.948, 11.393], [5.959, 2.256, 6.027], [5.655, 10.01, 12.412], [1.162, 3.162, 7.103], [6.44, 9.789, 6.985], [8.433, 4.567, 12.364], [1.325, 3.663, 10.161], [0.527, 8.35, 11.305], [8.837, 1.728, 7.248], [5.156, 6.067, 5.908], [8.263, 9.516, 8.803], [6.666, 4.734, 7.647], [5.213, 7.354, 9.105], [9.084, 3.672, 13.581], [4.788, 8.552, 5.361], [6.142, 1.954, 12.653], [4.661, 5.998, 9.906], [4.737, 2.256, 7.127], [7.677, 0.429, 11.003], [1.644, 3.34, 8.659], [6.424, 5.077, 6.053], [6.914, 0.524, 12.402], [10.169, 0.096, 10.33], [3.561, 2.388, 13.31], [7.796, 3.759, 14.572], [8.926, 6.031, 7.918], [8.643, 1.626, 8.855], [3.774, 10.405, 6.633], [4.632, 2.376, 12.132], [9.152, 4.955, 10.983], [4.245, 7.67, 7.864], [7.83, 5.786, 5.552], [5.335, 8.459, 10.285], [1.404, 4.589, 6.416], [10.089, 6.229, 11.268], [0.133, 7.241, 12.446], [8.938, 6.659, 6.407], [8.978, 0.225, 6.635], [2.191, 10.26, 10.895], [2.813, 1.052, 8.714], [10.25, 3.886, 10.454], [2.773, 1.126, 10.305], [1.752, 2.281, 10.945], [3.916, 5.125, 11.04], [6.216, 7.47, 12.741], [8.029, 9.513, 7.193], [2.364, 4.02, 16.15], [9.346, 1.531, 21.441], [4.098, 9.364, 20.34], [0.599, 7.925, 21.864], [5.847, 1.529, 21.441], [0.556, 2.971, 16.265], [9.346, 6.78, 21.44], [5.665, 4.346, 16.168], [2.348, 8.248, 20.047], [7.596, 9.367, 20.343], [2.347, 6.777, 21.437], [6.044, 7.117, 16.436], [0.594, 5.484, 21.806], [0.597, 4.114, 20.338], [9.512, 5.651, 17.821], [7.592, 5.487, 21.813], [2.431, 0.28, 17.686], [0.506, 9.6, 18.213], [7.598, 2.679, 21.867], [5.629, 9.764, 15.971], [5.847, 3.0, 20.052], [2.321, 9.15, 16.358], [7.598, 7.928, 21.868], [4.096, 7.925, 21.866], [7.595, 4.117, 20.341], [4.198, 1.61, 18.189], [4.124, 2.868, 16.66], [5.932, 0.408, 17.72], [4.198, 9.548, 18.153], [2.347, 2.997, 20.046], [4.095, 2.676, 21.866], [4.287, 8.303, 16.375], [7.592, 0.238, 21.816], [9.335, 0.278, 19.856], [0.641, 6.918, 18.279], [5.898, 1.863, 16.153], [0.599, 2.676, 21.865], [2.342, 0.273, 19.855], [2.195, 5.601, 17.657], [7.52, 4.712, 18.08], [4.02, 4.33, 18.183], [9.764, 0.674, 14.281], [9.102, 1.758, 15.986], [3.842, 6.813, 17.689], [7.639, 9.689, 18.123], [0.597, 9.364, 20.339], [9.346, 8.252, 20.052], [5.842, 0.276, 19.856], [0.594, 0.234, 21.808], [4.097, 4.114, 20.339], [2.343, 5.523, 19.854], [0.894, 1.797, 14.668], [9.424, 4.199, 16.476], [5.847, 6.777, 21.44], [5.841, 5.526, 19.854], [5.617, 5.674, 17.691], [0.677, 1.538, 17.639], [9.184, 7.076, 16.486], [4.097, 0.234, 21.811], [-0.012, 4.326, 14.095], [5.848, 8.25, 20.052], [2.973, 1.329, 16.081], [9.334, 5.527, 19.855], [7.548, 3.188, 16.531], [9.282, 0.426, 17.685], [9.346, 3.001, 20.052], [2.347, 1.528, 21.438], [0.477, 8.186, 16.68], [4.096, 5.483, 21.81], [1.3, 6.428, 15.966], [7.635, 1.749, 18.01], [0.65, 4.307, 18.202], [7.761, 0.127, 13.732], [3.69, 8.384, 12.295], [7.648, 8.368, 15.016], [2.616, 1.087, 14.338], [5.905, 0.655, 14.753], [1.382, 2.636, 13.001], [3.742, 7.261, 14.686], [6.079, 5.219, 13.613], [0.535, 7.184, 9.656], [9.72, 9.757, 15.903], [9.326, 2.196, 13.016], [9.974, 6.06, 14.942], [1.697, 5.234, 14.589]]}, "run_times": ["melt and quench of 2 cells with the learned potential PET-MAD, 64 runs (157 atoms): 3,216 to 5,076 s each on 4 vCPUs (AMD EPYC).", "r²SCAN relaxation, 128 runs (157 atoms): 80 to 782 s each on 16 vCPUs (AMD EPYC, Intel Xeon).", "HSE06 single point, 4 runs (157 atoms): 375 to 654 s each on 16 vCPUs (AMD EPYC)."]}